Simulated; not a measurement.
{"formula": "SrNi2Te3O8Cl2", "space_group": "P2_1/c", "property": "electric field gradients and quadrupole couplings", "method": {"name": "r²SCAN+U+rVV10 (U = 2.4 eV on Ni)", "program": "our DFT code", "known_error": "In our tests on 74 crystals, none a known magnet or with a U, 83 quadrupole couplings lay typically 10% from the measured ones, but small ones can be far off, and in four salts with nearly degenerate d orbitals Fe's Mössbauer splittings were mostly 1.6 to 3 times too large."}, "notes": ["The gradients are for atoms at rest. Vzz is the tensor's principal value of largest size. A coupling is the size of eQVzz/h, for the isotope's tabulated quadrupole moment Q (Stone, IAEA, INDC(NDS)-0833, 2021). A site's number counts its element's sites in the structure's order.", "Spin–orbit coupling is left out, which can move the gradients at and beside Te. In our tests it moved some heavy elements' by next to nothing, and Bi's in Bi₂Se₃ by over half.", "The gradients are those of the magnetic state, whose order, uneven filling of the orbitals or slight distortion can give a site a gradient or an asymmetry that the structure's symmetry forbids. Where it makes a site's atoms differ, the largest is given. An NQR line leaves out the hyperfine field of that order, which would split it.", "The remaining notes are on the crystal's structure and ground state.", "In our tests on oxides of divalent Mn or Ni, the gap in r²SCAN with a U was mostly too narrow, by up to 1.8 eV.", "r²SCAN+U+rVV10 can choose the wrong magnetic order, or give one to a crystal that really has none."], "caution": "Some of these results are doubtful; see the notes after them.", "structure": {"cell": {"a": 6.632, "b": 8.869, "c": 19.269, "beta": 109.04}, "sites": [["Sr", "4e", 0.0179, 0.0839, 0.2783], ["Ni", "4e", 0.3164, 0.5359, 0.6802], ["Ni", "4e", 0.4176, 0.7466, 0.8178], ["Te", "4e", 0.0364, 0.227, 0.615], ["Te", "4e", 0.3, 0.0688, 0.8942], ["Te", "4e", 0.4006, 0.608, 0.1337], ["Cl", "4e", 0.2335, 0.5892, 0.5524], ["Cl", "4e", 0.4585, 0.205, 0.5519], ["O", "4e", 0.0116, 0.0357, 0.8402], ["O", "4e", 0.1022, 0.7068, 0.8145], ["O", "4e", 0.1234, 0.0214, 0.6277], ["O", "4e", 0.2857, 0.194, 0.1817], ["O", "4e", 0.3157, 0.2343, 0.3571], ["O", "4e", 0.3216, 0.7339, 0.2], ["O", "4e", 0.38, 0.523, 0.3182], ["O", "4e", 0.414, 0.5208, 0.7955]], "relaxed_in": "r²SCAN+U+rVV10 (U = 2.4 eV on Ni)", "starting_structure": "a calculated one from the Materials Project"}, "values": {"sites": {"Sr": {"Vzz_1e21_V_per_m2": 3.7, "asymmetry": 0.64, "isotope": "87Sr", "quadrupole_coupling_size_MHz": 27.3, "highest_NQR_line_MHz": 4.39}, "Ni1": {"Vzz_1e21_V_per_m2": 2.18, "asymmetry": 0.98, "isotope": "61Ni", "quadrupole_coupling_size_MHz": 8.55, "highest_NQR_line_MHz": 4.92}, "Ni2": {"Vzz_1e21_V_per_m2": 3.39, "asymmetry": 0.43, "isotope": "61Ni", "quadrupole_coupling_size_MHz": 13.3, "highest_NQR_line_MHz": 6.85}, "Te1": {"Vzz_1e21_V_per_m2": -47.5, "asymmetry": 0.35}, "Te2": {"Vzz_1e21_V_per_m2": -45.8, "asymmetry": 0.14}, "Te3": {"Vzz_1e21_V_per_m2": -51.2, "asymmetry": 0.59}, "Cl1": {"Vzz_1e21_V_per_m2": 4.38, "asymmetry": 0.74, "Vzz_axis": "at 15° to its shortest bond (to Ni)", "isotope": "35Cl", "quadrupole_coupling_size_MHz": 8.65, "highest_NQR_line_MHz": 4.7}, "Cl2": {"Vzz_1e21_V_per_m2": 5.25, "asymmetry": 0.57, "Vzz_axis": "towards a neighbouring Ni", "isotope": "35Cl", "quadrupole_coupling_size_MHz": 10.4, "highest_NQR_line_MHz": 5.46}, "O1": {"Vzz_1e21_V_per_m2": 10.9, "asymmetry": 0.44, "isotope": "17O", "quadrupole_coupling_size_MHz": 6.75, "highest_NQR_line_MHz": 1.96}, "O2": {"Vzz_1e21_V_per_m2": 11.2, "asymmetry": 0.17, "isotope": "17O", "quadrupole_coupling_size_MHz": 6.94, "highest_NQR_line_MHz": 2.07}, "O3": {"Vzz_1e21_V_per_m2": 11.8, "asymmetry": 0.42, "isotope": "17O", "quadrupole_coupling_size_MHz": 7.28, "highest_NQR_line_MHz": 2.12}, "O4": {"Vzz_1e21_V_per_m2": 10.4, "asymmetry": 0.46, "isotope": "17O", "quadrupole_coupling_size_MHz": 6.44, "highest_NQR_line_MHz": 1.86}, "O5": {"Vzz_1e21_V_per_m2": 11.0, "asymmetry": 0.59, "isotope": "17O", "quadrupole_coupling_size_MHz": 6.8, "highest_NQR_line_MHz": 1.93}, "O6": {"Vzz_1e21_V_per_m2": 11.7, "asymmetry": 0.39, "isotope": "17O", "quadrupole_coupling_size_MHz": 7.27, "highest_NQR_line_MHz": 2.12}, "O7": {"Vzz_1e21_V_per_m2": 9.66, "asymmetry": 0.52, "isotope": "17O", "quadrupole_coupling_size_MHz": 5.98, "highest_NQR_line_MHz": 1.71}, "O8": {"Vzz_1e21_V_per_m2": 11.6, "asymmetry": 0.39, "isotope": "17O", "quadrupole_coupling_size_MHz": 7.18, "highest_NQR_line_MHz": 2.09}}}, "ground_state": {"method": "r²SCAN+U+rVV10", "program": "our DFT code", "energy_above_hull_meV_per_atom": 0, "magnetic_order": "antiferromagnetic"}, "notes_on_the_results": {"notes": ["By Löwdin's projections, Cl1's p orbital along the axis of Vzz holds 1.83 electrons, and the two across it 1.88 each on average; Cl2's p orbital along the axis of Vzz holds 1.83 electrons, and the two across it 1.91 each on average. These counts move charge from anions to cations, so they compare only between sites with like neighbours, and to about 0.03 electron. In our tests an imbalance of under 0.2 electron followed the gradient poorly.", "The gradient at Ni1 and Ni2 is less sure than the known error says. In our repeats of gradients over 0.3 × 10²¹ V/m² that passed our other checks, our DFT code's and VASP's sizes differed by over a quarter at 17 of 48 sites of Ni and 12 of 44 of Ir, against 4% of all others.", "Where the asymmetry is near 1, Vzz's sign and axis say little."]}, "run_times": {"this_property": ["Our DFT code, r²SCAN+U+rVV10 single point with electric field gradients (128 atoms, 18 k-points, spin-polarised): 4.9 min on 32 vCPUs (AMD EPYC).", "Our DFT code, r²SCAN+U+rVV10 single point (128 atoms, 18 k-points, spin-polarised): 6.0 min on 32 vCPUs (AMD EPYC).", "Together these used 5.8 vCPU-hours."]}}